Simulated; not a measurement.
{"material": "ZrCr₂ on BP(001)", "family": "metallic compounds on III–V and II–VI semiconductors", "design": {"semiconductor": "BP", "face": "(001)", "contact": "ZrCr2"}, "name": "ZrCr₂ on BP(001)", "semiconductor": "BP", "semiconductor_face": "(001)", "contact": "ZrCr2", "contact_structure": "relaxed from COD 1524738", "contact_space_group": "Fd-3m", "spin": "none, so any magnetic order is left out", "terminating_element": null, "segregated_element": null, "method": "Periodic cells of alternating semiconductor and contact, each with two interfaces and its own orientation of the contact, which takes the strain. The learned potential PET-MAD chose each cell's endings and arrangement. Our DFT code then relaxed all but the semiconductor's middle in r²SCAN (PAW, 480 eV). A barrier joins r²SCAN's Fermi level to the bulk's HSE06 band edges through the electrostatic potential in that middle, with spin–orbit coupling in the valence edge. It and the interface energy are means of the cell's two interfaces. The interface energy is against the bulk semiconductor and the strained contact, whose strain energy is the learned potential's, at the chemical potentials given, which are in the middle of any range that is left free, and against the pure element for any added atoms. That with no reservoir has each cell at the potentials that favour it least, of those that the two crystals allow. A relaxation has settled once its forces are under 0.12 eV/Å and the next step promises under 0.03 eV, or once they are under 0.35 eV/Å and two steps have gained under 0.03 eV.", "check_against_measurements": {"summary": "This method failed its comparison with measurements on such contacts. Against 47 published barriers of cleanly laid contacts on III–V crystals, nearly all pure metals and two on an antimony-covered face, it was 0.30 eV off (root mean square), and 0.19 eV too low on average. The difference between two contacts on one crystal was 0.22 eV off, which is worse than the 0.17 eV of predicting none, though the difference between two semiconductors under one metal did beat that. These compounds, the ordered alloys and interface energies are unchecked. So these values are this method's, and aren't known to be a real contact's.", "properties": {}}, "notes": ["with one cell, the barrier is that of the arrangement found, and another search could give a different one", "every interface is clean and at 0 K; the search lets the outer 3 to 4 Å of each crystal mix, which for a reactive metal can take up most or all of the contact, as that may be only 11 Å thick", "the search is short and can miss the lowest arrangement, and the barriers have no image lowering or band bending", "the k-mesh is shifted to leave out the zone's centre, so states at a band's very edge aren't sampled; a negative barrier means that the Fermi level lies in the band, and its size is rough", "VASP supplied the band edges' small steps from the k-mesh to the true extrema, and the spin–orbit shift"], "caution": "Some of these results are doubtful; see the notes after them.", "electron_barrier_eV": 0.9, "hole_barrier_eV": 1.04, "hse06_band_gap_eV": 1.95, "interface_energy_J_per_m2": 0.42, "interface_energy_with_no_reservoir_J_per_m2": 0.72, "values_are": "means over the cells", "cells_without_a_result": 0, "barrier_standard_error_eV": 0.14, "barrier_standard_error_is": "from the 0.14 eV by which such a contact's cells usually scatter", "chemical_potentials_against_the_elements_eV": {"B": -0.48, "P": -0.48, "Zr": 0.0, "Cr": 0.0}, "cells": [{"contact_face": "(100)", "contact_strains_percent": [0.8, 0.8], "area_angstrom2": 51.3, "formula": "B49Cr29P53Zr18", "electron_barrier_eV": 0.9, "hole_barrier_eV": 1.04, "interface_energy_J_per_m2": 0.42, "k_mesh": [4, 4, 1], "largest_force_eV_per_angstrom": 0.096, "relaxation_settled": true, "thickest_mixed_layer_angstrom": 1.4, "contact_atoms": 47, "contact_atoms_over_3.6_angstrom_from_the_semiconductors": 28, "structure_from_the_learned_potential": {"lattice_angstrom": [[3.205, 6.409, 0.0], [-6.409, 3.205, 0.0], [-1.064, 4.419, 37.573]], "species": ["Cr", "Cr", "Cr", "Cr", "Zr", "Zr", "Cr", "Cr", "Cr", "Cr", "Zr", "Zr", "P", "P", "P", "P", "Zr", "B", "B", "B", "B", "P", "P", "P", "P", "P", "B", "B", "B", "B", "B", "P", "P", "P", "P", "P", "B", "B", "B", "B", "B", "P", "P", "P", "P", "P", "B", "B", "B", "B", "B", "P", "P", "P", "P", "P", "B", "B", "B", "B", "B", "P", "P", "P", "P", "P", "B", "B", "B", "B", "B", "P", "P", "P", "P", "P", "B", "B", "B", "B", "B", "P", "P", "P", "P", "P", "B", "B", "B", "B", "B", "P", "P", "P", "P", "P", "B", "B", "B", "B", "B", "P", "P", "P", "P", "P", "B", "B", "B", "B", "B", "Zr", "P", "P", "Cr", "P", "P", "Zr", "Zr", "Cr", "Cr", "Cr", "Cr", "Zr", "Zr", "Cr", "Cr", "Cr", "Cr", "Zr", "Zr", "Cr", "Cr", "Cr", "Cr", "Zr", "Zr", "Cr", "Cr", "Cr", "Cr", "Zr", "Zr", "Cr", "Cr", "Cr", "Cr", "Zr", "Zr"], "cartesian_positions_angstrom": [[-1.647, 1.337, -16.237], [-3.291, 6.182, -16.231], [-2.458, 3.817, -16.216], [2.306, 5.382, -16.22], [-5.254, 4.14, -15.401], [-0.467, 5.752, -15.316], [-2.576, 7.834, -14.664], [-3.152, 2.309, -14.662], [1.457, 3.755, -14.369], [-0.856, 3.016, -14.304], [1.882, 6.635, -13.425], [-2.901, 5.152, -13.402], [-0.857, 7.298, -13.175], [0.811, 1.803, -13.045], [-0.221, 4.619, -12.69], [-3.334, 7.684, -12.482], [-2.736, 2.571, -11.829], [1.429, 4.77, -11.415], [-4.688, 4.78, -11.379], [-1.735, 7.856, -11.354], [-1.624, 4.776, -11.237], [1.51, 6.484, -10.392], [-4.832, 3.183, -10.298], [-4.809, 6.374, -10.251], [-1.626, 6.362, -10.166], [-1.467, 3.328, -9.981], [3.142, 6.406, -9.163], [-0.002, 6.414, -9.092], [-3.23, 6.405, -9.074], [-3.214, 3.199, -9.066], [0.115, 3.197, -8.976], [-3.223, 8.023, -7.97], [-0.003, 8.005, -7.946], [0.009, 1.568, -7.939], [-3.235, 4.809, -7.935], [0.052, 4.831, -7.912], [-1.612, 8.019, -6.824], [-1.598, 4.807, -6.821], [-1.602, 1.597, -6.809], [-4.813, 4.787, -6.788], [1.623, 4.829, -6.781], [-4.805, 3.195, -5.662], [1.603, 3.205, -5.67], [1.61, 6.418, -5.654], [-1.598, 3.205, -5.679], [-1.609, 6.412, -5.684], [-0.004, 6.411, -4.537], [-3.2, 3.202, -4.536], [-3.204, 6.407, -4.536], [0.005, 0.002, -4.526], [-0.0, 3.206, -4.536], [-3.205, 1.602, -3.399], [-3.205, 4.807, -3.399], [-3.205, 8.012, -3.399], [0.0, 1.602, -3.399], [0.0, 4.807, -3.399], [1.602, 4.807, -2.266], [-1.602, 1.602, -2.266], [-1.602, 4.807, -2.266], [-1.602, 8.012, -2.266], [-4.807, 4.807, -2.266], [1.602, 6.409, -1.133], [-1.602, 3.205, -1.133], [-1.602, 6.409, -1.133], [-4.807, 3.205, -1.133], [1.602, 3.205, -1.133], [-3.205, 6.409, 0.0], [0.0, 0.0, 0.0], [0.0, 3.205, 0.0], [0.0, 6.409, 0.0], [-3.205, 3.205, 0.0], [-3.205, 8.012, 1.133], [0.0, 1.602, 1.133], [0.0, 4.807, 1.133], [-3.205, 1.602, 1.133], [-3.205, 4.807, 1.133], [-1.602, 4.807, 2.266], [-1.602, 8.012, 2.266], [-4.807, 4.807, 2.266], [1.602, 4.807, 2.266], [-1.602, 1.602, 2.266], [-1.602, 6.409, 3.399], [-4.807, 3.205, 3.399], [1.602, 3.205, 3.399], [1.602, 6.409, 3.399], [-1.602, 3.205, 3.399], [-0.005, 3.192, 4.538], [0.002, 6.424, 4.522], [-3.207, 3.199, 4.542], [-3.209, 6.403, 4.538], [0.01, 0.01, 4.531], [-0.048, 4.818, 5.618], [-3.147, 1.601, 5.694], [-3.248, 4.789, 5.689], [-3.171, 8.025, 5.64], [-0.006, 1.587, 5.716], [1.576, 4.874, 6.652], [-1.663, 4.809, 6.765], [-1.524, 7.969, 6.784], [-4.849, 4.804, 6.884], [-1.552, 1.593, 6.917], [1.608, 3.357, 7.852], [-1.628, 6.377, 7.919], [1.585, 6.297, 7.978], [-1.55, 3.277, 8.01], [-4.757, 3.074, 8.064], [-3.232, 6.947, 8.891], [-0.064, 5.873, 8.994], [-3.223, 8.755, 9.014], [0.033, 4.009, 9.019], [-3.08, 3.248, 9.169], [-5.061, 5.176, 10.005], [-2.718, 4.518, 10.609], [2.839, 6.472, 10.692], [-4.335, 2.675, 10.785], [-0.388, 6.788, 10.809], [0.485, 4.046, 11.056], [-3.13, 7.095, 11.401], [-1.589, 2.244, 11.444], [-1.206, 5.018, 12.343], [1.278, 5.851, 12.352], [-3.638, 4.174, 12.612], [-5.848, 3.435, 12.694], [-0.725, 7.76, 13.349], [0.872, 2.972, 13.391], [-2.733, 5.782, 14.221], [-1.137, 0.984, 14.224], [-1.925, 3.351, 14.25], [-3.528, 8.155, 14.253], [0.072, 5.364, 15.071], [-4.725, 3.761, 15.202], [-1.925, 7.356, 16.014], [-0.326, 2.574, 16.026], [-2.727, 1.748, 16.012], [-4.334, 6.581, 16.022], [2.47, 6.164, 16.908], [-2.322, 4.565, 16.911], [-4.328, 2.547, 17.821], [0.468, 4.176, 17.777], [-0.331, 6.582, 17.783], [-5.134, 4.96, 17.811], [-1.534, 2.16, 18.683], [-3.124, 6.97, 18.682], [-3.537, 4.143, 19.589], [1.26, 5.789, 19.547], [-1.128, 4.982, 19.554], [-5.938, 3.353, 19.602], [0.884, 2.967, 20.405], [-0.733, 7.766, 20.519]]}, "structure_relaxed_in_r2scan": {"lattice_angstrom": [[3.205, 6.409, 0.0], [-6.409, 3.205, 0.0], [-1.056, 4.41, 37.556]], "species": ["Cr", "Cr", "Cr", "Cr", "Zr", "Zr", "Cr", "Cr", "Cr", "Cr", "Zr", "Zr", "P", "P", "P", "P", "Zr", "B", "B", "B", "B", "P", "P", "P", "P", "P", "B", "B", "B", "B", "B", "P", "P", "P", "P", "P", "B", "B", "B", "B", "B", "P", "P", "P", "P", "P", "B", "B", "B", "B", "B", "P", "P", "P", "P", "P", "B", "B", "B", "B", "B", "P", "P", "P", "P", "P", "B", "B", "B", "B", "B", "P", "P", "P", "P", "P", "B", "B", "B", "B", "B", "P", "P", "P", "P", "P", "B", "B", "B", "B", "B", "P", "P", "P", "P", "P", "B", "B", "B", "B", "B", "P", "P", "P", "P", "P", "B", "B", "B", "B", "B", "Zr", "P", "P", "Cr", "P", "P", "Zr", "Zr", "Cr", "Cr", "Cr", "Cr", "Zr", "Zr", "Cr", "Cr", "Cr", "Cr", "Zr", "Zr", "Cr", "Cr", "Cr", "Cr", "Zr", "Zr", "Cr", "Cr", "Cr", "Cr", "Zr", "Zr", "Cr", "Cr", "Cr", "Cr", "Zr", "Zr"], "cartesian_positions_angstrom": [[-1.635, 1.315, -16.248], [-3.28, 6.144, -16.249], [-2.466, 3.795, -16.24], [2.306, 5.35, -16.253], [-5.254, 4.103, -15.402], [-0.456, 5.699, -15.31], [-2.646, 7.768, -14.665], [-3.061, 2.263, -14.669], [1.5, 3.712, -14.374], [-0.854, 2.972, -14.275], [1.865, 6.571, -13.398], [-2.896, 5.113, -13.378], [-0.884, 7.302, -13.217], [0.809, 1.716, -13.045], [-0.209, 4.591, -12.701], [-3.32, 7.678, -12.435], [-2.717, 2.527, -11.842], [1.425, 4.768, -11.402], [-4.691, 4.784, -11.377], [-1.732, 7.871, -11.333], [-1.62, 4.772, -11.248], [1.508, 6.484, -10.387], [-4.841, 3.192, -10.286], [-4.812, 6.376, -10.244], [-1.631, 6.36, -10.168], [-1.465, 3.336, -9.978], [3.137, 6.412, -9.161], [-0.004, 6.419, -9.092], [-3.233, 6.412, -9.068], [-3.215, 3.213, -9.061], [0.111, 3.207, -8.97], [-3.226, 8.028, -7.967], [-0.005, 8.01, -7.945], [0.007, 1.576, -7.937], [-3.239, 4.813, -7.932], [0.046, 4.837, -7.909], [-1.613, 8.022, -6.82], [-1.602, 4.812, -6.816], [-1.603, 1.602, -6.808], [-4.816, 4.793, -6.785], [1.619, 4.831, -6.778], [-4.806, 3.2, -5.66], [1.6, 3.208, -5.666], [1.609, 6.422, -5.655], [-1.601, 3.209, -5.676], [-1.611, 6.415, -5.681], [-0.004, 6.412, -4.537], [-3.201, 3.202, -4.534], [-3.206, 6.408, -4.535], [0.004, 0.003, -4.526], [-0.002, 3.208, -4.535], [-3.205, 1.602, -3.399], [-3.205, 4.807, -3.399], [-3.205, 8.012, -3.399], [0.0, 1.602, -3.399], [0.0, 4.807, -3.399], [1.602, 4.807, -2.266], [-1.602, 1.602, -2.266], [-1.602, 4.807, -2.266], [-1.602, 8.012, -2.266], [-4.807, 4.807, -2.266], [1.602, 6.409, -1.133], [-1.602, 3.205, -1.133], [-1.602, 6.409, -1.133], [-4.807, 3.205, -1.133], [1.602, 3.205, -1.133], [-3.205, 6.409, 0.0], [0.0, 0.0, 0.0], [0.0, 3.205, 0.0], [0.0, 6.409, 0.0], [-3.205, 3.205, 0.0], [-3.205, 8.012, 1.133], [0.0, 1.602, 1.133], [0.0, 4.807, 1.133], [-3.205, 1.602, 1.133], [-3.205, 4.807, 1.133], [-1.602, 4.807, 2.266], [-1.602, 8.012, 2.266], [-4.807, 4.807, 2.266], [1.602, 4.807, 2.266], [-1.602, 1.602, 2.266], [-1.602, 6.409, 3.399], [-4.807, 3.205, 3.399], [1.602, 3.205, 3.399], [1.602, 6.409, 3.399], [-1.602, 3.205, 3.399], [-0.008, 3.197, 4.535], [-0.0, 6.427, 4.518], [-3.206, 3.203, 4.543], [-3.209, 6.404, 4.537], [0.013, 0.018, 4.53], [-0.05, 4.823, 5.612], [-3.148, 1.606, 5.691], [-3.245, 4.794, 5.694], [-3.168, 8.03, 5.632], [-0.004, 1.599, 5.718], [1.579, 4.887, 6.622], [-1.657, 4.809, 6.776], [-1.526, 7.976, 6.782], [-4.848, 4.815, 6.896], [-1.554, 1.603, 6.921], [1.595, 3.409, 7.83], [-1.629, 6.387, 7.926], [1.582, 6.299, 7.954], [-1.561, 3.28, 8.034], [-4.766, 3.072, 8.055], [-3.244, 6.96, 8.891], [-0.052, 5.864, 8.985], [-3.24, 8.757, 8.991], [0.049, 4.017, 9.003], [-3.117, 3.28, 9.185], [-5.024, 5.106, 9.907], [-2.73, 4.496, 10.638], [2.87, 6.463, 10.698], [-4.335, 2.605, 10.91], [-0.367, 6.782, 10.799], [0.501, 3.979, 11.015], [-3.12, 7.078, 11.384], [-1.592, 2.2, 11.49], [-1.156, 4.996, 12.348], [1.269, 5.781, 12.371], [-3.588, 4.141, 12.664], [-5.907, 3.392, 12.739], [-0.738, 7.73, 13.38], [0.886, 2.937, 13.372], [-2.718, 5.763, 14.236], [-1.139, 0.962, 14.232], [-1.924, 3.334, 14.253], [-3.537, 8.118, 14.267], [0.081, 5.337, 15.067], [-4.712, 3.734, 15.198], [-1.922, 7.336, 16.017], [-0.326, 2.554, 16.007], [-2.728, 1.727, 16.021], [-4.342, 6.548, 16.014], [2.474, 6.142, 16.892], [-2.315, 4.541, 16.898], [-4.328, 2.54, 17.813], [0.478, 4.143, 17.774], [-0.323, 6.555, 17.778], [-5.132, 4.951, 17.79], [-1.528, 2.136, 18.668], [-3.114, 6.951, 18.674], [-3.527, 4.127, 19.573], [1.267, 5.759, 19.535], [-1.116, 4.956, 19.543], [-5.923, 3.342, 19.572], [0.901, 2.932, 20.414], [-0.73, 7.739, 20.497]]}}], "notes_on_the_results": {"notes": ["in cell 1 the two interfaces together are rich in the semiconductor's anions, as the search could choose among a face's endings and add atoms; a real contact with fewer to draw on could have another barrier", "the search could add or remove atoms at the chemical potentials given, as if from a reservoir, and the interface energy includes what that gained; had the two crystals been their only source, with pure elements left over, the same cells would give 0.72 J/m², or less if those elements reacted in turn"]}, "run_times": ["structure search with the learned potential PET-MAD (149 atoms): 885 s on 16 vCPUs (AMD EPYC).", "r²SCAN relaxation in our DFT code (149 atoms): 452 s on 16 vCPUs (AMD EPYC).", "r²SCAN single point in our DFT code (149 atoms): 892 s on 16 vCPUs (AMD EPYC)."]}